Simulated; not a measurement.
{"formula": "CdRh2O4", "space_group": "Fd-3m", "property": "surface energy and band edges", "of": {"face": "(1 0 0)", "terminations": ["Cd, with 2 O at 0.94 Å beneath it as cut", "2 O, with 2 Rh at 0.16 Å beneath it as cut"]}, "method": {"name": "r²SCAN on a slab", "program": "dft"}, "notes": ["The cut breaks 10.3 Rh–O (2.05 Å) and 5.2 Cd–O (2.18 Å) bonds per nm², for the two new faces together.", "The slab's two sides differ, so its energy and stress are their means, and any pair of numbers is in the order of the terminations.", "The slab is bare and stoichiometric. A learned potential (PET-OMat) chose its cut.", "The remaining notes are on the crystal's structure and ground state.", "The gap of an oxide of Zn, Cd, In or tetravalent Sn in r²SCAN is often half the real one."], "caution": "Some of these results are doubtful; see the notes after them.", "values": {"mean_surface_energy_J_per_m2": null, "ionisation_energy_eV": null, "electron_affinity_eV": null}, "structure": {"origin_choice": 2, "cell": {"a": 8.795}, "sites": [["Cd", "8a", 0.125, 0.125, 0.125], ["Rh", "16d", 0.5, 0.5, 0.5], ["O", "32e", 0.2679, 0.2679, 0.2679]], "relaxed_in": "r²SCAN", "starting_structure": "a measured one from the Crystallography Open Database", "slab": {"atoms": 70, "thickness_A": 22.0, "surface_cell": {"a": 6.22, "b": 6.22, "gamma": 90.0}}}, "ground_state": {"method": "r²SCAN", "program": "dft", "energy_above_hull_meV_per_atom": 0, "magnetic_order": "none"}, "notes_on_the_results": {"notes": ["As cut, the slab has an electric field inside, from a polar cut or from charge that passes between its sides, and it wasn't relaxed. Another termination of this face needn't have one. Such a field tilts a slab's levels, and makes its energy depend on its thickness. So its figures are unreliable, and none is given as a value."], "on_the_method": {"known_error": "None applies, since it gives no value."}}, "run_times": {"this_property": ["The learned potential PET-OMat, first guess at the structure, which DFT may not use (14 atoms): 12 s on 4 vCPUs (AMD EPYC).", "The learned potential PET-OMat, screening and relaxations of candidate slabs, 3 runs (at most 128 atoms): from 2.6 min (1 face) to 7.6 min (7 faces) on 16 vCPUs (AMD EPYC), summing to 13 min.", "r²SCAN single point, 18 runs: from 14 s (56 atoms, 16 k-points, cell with vacuum) to 7.7 min (168 atoms, 35 k-points, cell with vacuum) on 16 vCPUs, summing to 35 min.", "r²SCAN single point, 8 runs: from 7 s (14 atoms, 80 k-points) to 89 s (14 atoms, 1,323 k-points) on 4 vCPUs, summing to 4.7 min.", "r²SCAN relaxation in a fixed cell, 8 runs (cell with vacuum): from 37 s (84 atoms, 4 k-points, 10 steps) to 3.0 min (168 atoms, 15 k-points, 5 steps) on 16 vCPUs (AMD EPYC), summing to 11 min.", "r²SCAN single point with band energies, 3 runs (cell with vacuum): from 4.0 min (140 atoms, 16 k-points, bands at 16 k-points) to 12 min (168 atoms, 35 k-points, bands at 14 k-points) on 16 vCPUs (Intel Xeon), summing to 23 min.", "r²SCAN single point with band energies, 2 runs (14 atoms, bands at 1 k-point): 7 s (4×4×4 k-mesh) and 8 s (5×5×5 k-mesh) on 4 vCPUs (Intel Xeon).", "HSE06 single point with band energies (14 atoms, 5×5×5 k-mesh, bands at 2 k-points): 20 s on 16 vCPUs (AMD EPYC).", "HSE06 single point, 2 runs (84 atoms, cell with vacuum): 2.2 min (4 k-points) and 11 min (8 k-points) on 16 vCPUs.", "Together these used 26 vCPU-hours.", "These runs were for 7 cuts of its faces together."]}}